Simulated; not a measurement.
{"formula": "PdTiSe4", "space_group": "P2/m", "property": "relaxed structure and formation energy", "method": {"name": "r²SCAN+rVV10", "program": "dft", "known_error": "On layered crystals in our tests, it missed measured formation enthalpies by 0.08 eV per atom and volumes by 1.9% on average. Its competing phases and elements may have used any of our builds. Put on one zero, their energies agreed within 0.13 meV per atom in nine of ten, but about one magnetic run in fifty ended in another state."}, "notes": ["A learned potential took the relaxation's first steps, and DFT finished it. No distortion of lower symmetry was looked for, except any that an order of spins or orbitals brings, so the crystal may be unstable against one.", "The hull is built from a list of measured and predicted phases of these elements, in the same method. Most of those were relaxed by a learned potential and then loosely by DFT, which in a few left the potential's cell as it was.", "In our tests the cohesive energies of 22 transition metals missed by 0.4 eV per atom on average, and a compound carries its elements' errors in proportion.", "The states at the Fermi level are averaged over about 0.1 eV.", "A label such as Se1 counts that element's sites, in the structure's order.", "The formation energy is relative to fcc Pd (ferromagnetic in r²SCAN+rVV10, unlike the real metal; the moments lower that metal by about 10 meV per Pd atom), ω-Ti (lower in r²SCAN+rVV10 than its usual form) and trigonal Se.", "Our list of phases has no other structure of this formula, so none was compared."], "values": {"formation_energy_eV_per_atom": -0.741, "energy_above_hull_meV_per_atom": 72, "cohesive_energy_eV_per_atom": 4.1, "band_gap_eV": 0.0, "states_at_fermi_level_per_eV_per_atom": 0.25, "unenhanced_sommerfeld_coefficient_mJ_per_K2_per_mol_of_atoms": 0.58, "density_g_per_cm3": 5.84, "volume_Å3_per_atom": 22.3, "magnetic_order": "none", "dimensions_of_bonding": 2, "is_polar": false, "nearest_neighbours_Å": {"Pd–Se": 2.52, "Ti–Se": 2.54}, "neighbours": {"Pd": "6 Se (4 at 2.52 and 2 at 2.54 Å) [PdSe₆ octahedron]", "Ti": "6 Se (2 at 2.54 and 4 at 2.55 Å) [TiSe₆ octahedron]", "Se1": "1 Pd at 2.54 Å and 2 Ti at 2.55 Å", "Se2": "2 Pd at 2.52 Å and 1 Ti at 2.54 Å"}, "shortest_distances_of_other_pairs_Å": {"Pd–Ti": 3.52, "Pd–Pd": 3.6, "Ti–Ti": 3.6}, "lowest_mixture_of_other_formulas": [{"formula": "PdSe2", "space_group": "P-3m1", "share_of_atoms": 0.5, "formation_energy_eV_per_atom": -0.323, "structure_is_by_analogy": true}, {"formula": "TiSe2", "space_group": "P-3m1", "share_of_atoms": 0.5, "formation_energy_eV_per_atom": -1.304, "structure_is_from": "the Materials Project"}], "energy_above_that_mixture_meV_per_atom": 72}, "structure": {"cell": {"a": 6.048, "b": 3.595, "c": 6.467, "beta": 107.94}, "sites": [["Pd", "1a", 0, 0, 0], ["Ti", "1e", 0.5, 0.5, 0], ["Se", "2m", 0.2552, 0, 0.7526], ["Se", "2n", 0.2385, 0.5, 0.2417]], "relaxed_in": "r²SCAN+rVV10", "before_relaxation": {"source": "a calculated one from the Alexandria database", "space_group": "P2/m", "cell": {"a": 6.105, "b": 3.616, "c": 6.952, "beta": 107.24}, "sites": [["Pd", "1a", 0, 0, 0], ["Ti", "1e", 0.5, 0.5, 0], ["Se", "2m", 0.2581, 0, 0.7685], ["Se", "2n", 0.2373, 0.5, 0.2262]]}}, "notes_on_the_results": {"notes": ["Through its 6 Se, Pd shares edges with 2 Pd and 4 Ti. Through its 6 Se, Ti shares edges with 4 Pd and 2 Ti.", "The strongest bonds, judged by their lengths, form layers, and the shortest contact between those is Se–Se at 3.74 Å.", "The PdSe₂ in the mixture lies 9 meV per atom below a measured form, which is in space group Pbca (COD 1539273).", "No lower state came from starting with parallel or opposed spins.", "It has no gap, as the valence and conduction bands overlap, by at least 0.66 eV."]}, "run_times": {"relaxation_and_ground_state": ["The learned potential PET-MAD, first guess at the structure, which DFT may not use (6 atoms): 16 s on 4 vCPUs (AMD EPYC).", "r²SCAN+rVV10 single point, 8 runs (6 atoms): from 5 s (240 k-points, light settings) to 13 s (72 k-points, spin-polarised) on 4 vCPUs, summing to 82 s.", "r²SCAN+rVV10 single point, 4 runs (12 atoms, 120 k-points, spin-polarised, light settings): 7 to 16 s each on 16 vCPUs, summing to 40 s.", "r²SCAN+rVV10 relaxation, 2 runs (6 atoms): 17 s (672 k-points, 5 steps) and 18 s (280 k-points, 7 steps) on 16 vCPUs.", "r²SCAN+rVV10 single point with band energies, 2 runs (6 atoms, 336 k-points): 13 s (bands at 1,540 k-points) and 16 s (bands at 456 k-points) on 16 vCPUs.", "r²SCAN+rVV10 single point with band energies, 2 runs (6 atoms, 336 k-points): 16 s (bands at 20 k-points) and 16 s (bands at 15 k-points) on 4 vCPUs (Intel Xeon).", "Together these used 36 vCPU-minutes."]}}